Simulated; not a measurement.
{"formula": "KCrAs2O7", "space_group": "P-1", "property": "effective masses", "method": {"name": "r²SCAN+U without spin–orbit coupling or phonons, as the bare bands' conductivity masses, averaged over each edge's carriers at 300 K", "program": "The DFT code and BoltzTraP2 26.3.1"}, "notes": ["A carrier's mass is the harmonic mean over directions.", "The distance to the next band is the least at one k-point, among the states within 0.1 eV of the edge.", "The moments are held in their order, which a real crystal may have lost at 300 K. Another order, even of nearly the same energy, can halve or double a heavy mass.", "Values are capped at 50 mₑ. A heavier mass is only rough, and the interpolation's noise can make it far too light.", "These masses can depend strongly on the U, and with the same U two codes differed by a quarter in one of our tests. Real carriers in such a crystal may hop as small polarons, which are left out.", "Coordinates of k are in the reciprocal axes of the conventional cell.", "The remaining notes are on the crystal's structure and ground state.", "In our tests on oxides, the gap in r²SCAN with a U missed measured ones by 0.5 eV on average, and was about as often too wide as too narrow.", "r²SCAN+U can choose the wrong magnetic order, or give one to a crystal that really has none."], "caution": "Some of these results are doubtful; see the notes after them.", "values": {"electron_mass_mₑ": 2.6, "electron_masses_by_direction_mₑ": {"at 3° from b": 1.2, "at 9° from c": 3.5, "at 2° from the normal to the bc plane": 17}, "electron_density_of_states_mass_mₑ": 3.6, "effective_density_of_conduction_states_at_300_K_per_cm3": 1.7e+20, "conduction_bottom_at": "Γ", "distance_to_the_next_conduction_band_of_its_spin_eV": 0.08, "hole_mass_mₑ": 23, "hole_masses_by_direction_mₑ": {"at 5° from b": 14, "at 13° from c": 26, "at 13° from the normal to the bc plane": "over 50"}, "hole_density_of_states_mass_mₑ": 15, "effective_density_of_valence_states_at_300_K_per_cm3": 1.4e+21, "valence_top_at": "zone-boundary point k = (0, 0, 0.5)", "distance_to_the_next_valence_band_of_its_spin_eV": 0.03}, "structure": {"cell": {"a": 6.321, "b": 6.424, "c": 8.172, "alpha": 96.17, "beta": 104.29, "gamma": 103.95}, "sites": [["K", "1a", 0, 0, 0], ["K", "1b", 0, 0, 0.5], ["Cr", "2i", 0.376, 0.6934, 0.2252], ["As", "2i", 0.1734, 0.4638, 0.8094], ["As", "2i", 0.4834, 0.2477, 0.3336], ["O", "2i", 0.0907, 0.6975, 0.2824], ["O", "2i", 0.2067, 0.6506, 0.978], ["O", "2i", 0.2321, 0.6129, 0.6468], ["O", "2i", 0.3112, 0.3771, 0.2214], ["O", "2i", 0.333, 0.2894, 0.8312], ["O", "2i", 0.4272, 1.0059, 0.2122], ["O", "2i", 0.4465, 0.2376, 0.5283]], "relaxed_in": "r²SCAN+U (U = 1 eV on Cr)", "starting_structure": "a guess, made by putting other elements into another crystal's structure, and relaxing or resizing it with learned potentials"}, "ground_state": {"method": "r²SCAN+U", "program": "dft", "energy_above_hull_meV_per_atom": 0, "magnetic_order": "antiferromagnetic"}, "notes_on_the_results": {"notes": ["Holes, whose edge lies at the zone-boundary point k = (0, 0, 0.5): 14.0 mₑ at 5° from b, 26.4 at 13° from c and 55 at 13° from the normal to the bc plane, with a harmonic mean of 23.5. Their density-of-states mass, with all bands and valleys, is 14.7 mₑ. At the edge's own wavevector, the next band of its spin lies 0.13 eV lower. Among the states within 0.1 eV of the edge, that vertical distance falls to about 0.03 eV."], "on_the_method": {"known_error": "We have no test on magnets or on bands as narrow as its holes', whose masses depend strongly on the functional and the U, and whose real carriers often hop as small polarons."}}, "run_times": {"this_property": ["r²SCAN+U single point with band energies, 5 runs (22 atoms, 120 k-points, spin-polarised): from 1.8 min (bands at 106 k-points) to 3.2 min (bands at 275 k-points) on 16 vCPUs (Intel Xeon), summing to 12 min.", "BoltzTraP2, band interpolation and Boltzmann transport (22 atoms, 12 bands, 647 irreducible k-points): 11 s on 4 vCPUs (AMD EPYC).", "Together these used 3.3 vCPU-hours."]}}